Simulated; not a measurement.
{"formula": "Zn4GaAl5", "space_group": "C2/m", "property": "relaxed structure and formation energy", "method": {"name": "r²SCAN", "program": "dft", "known_error": "On alloys and other crystals with few anions or none in our tests, it missed measured formation enthalpies by 0.05 eV per atom and volumes by 1.5% on average. Its competing phases and elements may have used any of our builds. Put on one zero, their energies agreed within 0.13 meV per atom in nine of ten, but about one magnetic run in fifty ended in another state."}, "notes": ["A learned potential took the relaxation's first steps, and DFT finished it. No distortion of lower symmetry was looked for, except any that an order of spins or orbitals brings, so the crystal may be unstable against one.", "The hull is built from a list of measured and predicted phases of these elements, in the same method. Most of those were relaxed by a learned potential and then loosely by DFT, which in a few left the potential's cell as it was.", "The states at the Fermi level are averaged over about 0.1 eV.", "A label such as Zn1 counts that element's sites, in the structure's order.", "The formation energy is relative to hcp Zn, α-Ga and fcc Al.", "Our list of phases has no other structure of this formula, so none was compared."], "values": {"formation_energy_eV_per_atom": 0.129, "energy_above_hull_meV_per_atom": 129, "cohesive_energy_eV_per_atom": 2.54, "band_gap_eV": 0.0, "states_at_fermi_level_per_eV_per_atom": 0.37, "unenhanced_sommerfeld_coefficient_mJ_per_K2_per_mol_of_atoms": 0.88, "density_g_per_cm3": 4.85, "volume_Å3_per_atom": 15.96, "magnetic_order": "none", "dimensions_of_bonding": 3, "is_polar": false, "nearest_neighbours_Å": {"Zn–Zn": 2.64, "Al–Al": 2.67, "Zn–Ga": 2.7}, "neighbours": {"Zn1": "1 Zn at 2.64 Å, 1 Ga at 2.70 Å and 8 Al at 2.74 to 2.88 Å", "Zn2": "2 Zn at 2.64 and 2.66 Å and 8 Al at 2.72 to 2.80 Å", "Ga": "2 Zn at 2.70 Å and 8 Al (2 at 2.77, 4 at 2.79 and 2 at 2.83 Å)", "Al1": "2 Al at 2.67 Å and 8 Zn (2 at 2.76, 2 at 2.77 and 4 at 2.79 Å)", "Al2": "2 Al at 2.67 Å, 7 Zn at 2.72 to 2.80 Å and 1 Ga at 2.83 Å", "Al3": "2 Al at 2.67 Å, 5 Zn at 2.74 to 2.88 Å and 3 Ga (1 at 2.77 and 2 at 2.79 Å)"}, "lowest_mixture_of_other_formulas": [{"formula": "Al", "share_of_atoms": 0.5}, {"formula": "Zn", "share_of_atoms": 0.4}, {"formula": "Ga", "share_of_atoms": 0.1}], "energy_above_that_mixture_meV_per_atom": 129}, "structure": {"cell": {"a": 7.134, "b": 4.9, "c": 9.494, "beta": 105.93}, "sites": [["Zn", "4i", 0.198, 0, 0.7949], ["Zn", "4i", 0.4016, 0, 0.6003], ["Ga", "2a", 0, 0, 0], ["Al", "2c", 0, 0, 0.5], ["Al", "4i", 0.2024, 0, 0.302], ["Al", "4i", 0.4034, 0, 0.1023]], "relaxed_in": "r²SCAN", "before_relaxation": {"source": "a calculated one from the Alexandria database", "space_group": "C2/m", "cell": {"a": 7.115, "b": 4.875, "c": 9.958, "beta": 104.18}, "sites": [["Zn", "4i", 0.1949, 0, 0.7921], ["Zn", "4i", 0.3982, 0, 0.597], ["Ga", "2a", 0, 0, 0], ["Al", "2c", 0, 0, 0.5], ["Al", "4i", 0.2042, 0, 0.3039], ["Al", "4i", 0.4072, 0, 0.1065]]}}, "notes_on_the_results": {"notes": ["No lower state came from starting with parallel spins."]}, "run_times": {"relaxation_and_ground_state": ["The learned potential PET-MAD, first guess at the structure, which DFT may not use (10 atoms): 22 s on 4 vCPUs (AMD EPYC).", "r²SCAN single point, 2 runs (10 atoms): 5 s (192 k-points, light settings) and 19 s (72 k-points, spin-polarised) on 4 vCPUs.", "r²SCAN single point, 3 runs (10 atoms): from 8 s (605 k-points) to 10 s (192 k-points, spin-polarised, light settings) on 16 vCPUs (Intel Xeon), summing to 28 s.", "r²SCAN relaxation, 2 runs (10 atoms): 25 s (605 k-points, 10 steps) and 28 s (240 k-points, 11 steps) on 16 vCPUs.", "r²SCAN single point with band energies (10 atoms, 288 k-points, bands at 396 k-points): 7 s on 16 vCPUs (AMD EPYC).", "Together these used 27 vCPU-minutes."]}}